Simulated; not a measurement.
{"formula": "WCr2Ga", "space_group": "P4/mmm", "property": "plasma frequency and Fermi velocity", "method": {"name": "r²SCAN", "program": "The DFT code and BoltzTraP2 26.3.1", "known_error": "In our tests on 28 metals, its plasma frequencies missed the measured ones by 13% in the median and were mostly too high, most of all in the magnets Fe and FeSn, at 1.7 and 2.6 times the measured."}, "notes": ["BoltzTraP2 interpolated the bands from 792 irreducible k-points. The sums over the Fermi surface are at 300 K, without spin–orbit coupling. The plasma frequency is Drude's, unscreened. All electrons are taken to have one mean free path λ, which isn't calculated. Correlations that make electrons heavier are left out.", "These are the figures of the magnetic order that is given, and can change much with that order.", "The remaining notes are on the crystal's structure and ground state.", "r²SCAN puts the magnetic metals Cr, Fe and Co too low in energy beside many of their compounds, so one that has been made can seem unstable, most of all where that element is among its competing phases.", "The magnetic orders were compared without spin–orbit coupling, which is strong on W, and can change which is lowest.", "r²SCAN can give a metal moments that are too large, or that the real one lacks, and can choose the wrong order."], "caution": "The crystal's structure or ground state is in some doubt; see the notes after the results.", "values": {"plasma_frequency_eV": 2.69, "rms_fermi_velocity_1e5_m_per_s": 4.68, "resistivity_times_mean_free_path_1e-16_ohm_m2": 34.3, "lowest_plasma_frequency_eV": 2.14, "highest_plasma_frequency_eV": 2.93, "resistivity_times_mean_free_path_along_best_axis_1e-16_ohm_m2": 29.2, "resistivity_times_mean_free_path_along_worst_axis_1e-16_ohm_m2": 52.8, "spin_polarisation_of_current_percent": -4}, "structure": {"cell": {"a": 3.072, "c": 5.823}, "sites": [["W", "1a", 0, 0, 0], ["Cr", "2h", 0.5, 0.5, 0.2459], ["Ga", "1b", 0, 0, 0.5]], "relaxed_in": "r²SCAN", "starting_structure": "a calculated one from the Alexandria database"}, "ground_state": {"method": "r²SCAN", "program": "dft", "energy_above_hull_meV_per_atom": 121, "magnetic_order": "ferrimagnetic"}, "notes_on_the_results": {"notes": ["The plasma frequency is 2.93 eV in the ab plane and 2.14 along c, with a root mean square of 2.69.", "The resistivity times λ is 29.2 × 10⁻¹⁶ Ω m² in the ab plane and 52.8 along c, with a harmonic mean of 34.3.", "The mean plasma frequency is 1.87 eV for the majority spin and 1.94 eV for the minority spin, which add in squares. In these sums the two spins have 0.04 and 0.14 states per eV and atom, with root-mean-square velocities of 7.21 and 3.77 × 10⁵ m/s. With one relaxation time, the current's spin polarisation is 4%, in favour of the minority spin.", "The remaining notes are on the crystal's structure and ground state.", "Another structure of this formula, one built by analogy in space group Fm-3m, lies 14 meV per atom below the crystal."]}, "run_times": {"this_property": ["r²SCAN single point with band energies (4 atoms, 3,600 k-points, bands at 135 k-points, spin-polarised): 38 s on 4 vCPUs (AMD EPYC).", "r²SCAN single point with band energies, 4 runs (4 atoms, 3,600 k-points, spin-polarised): from 12 s (bands at 324 k-points) to 13 s (bands at 320 k-points) on 16 vCPUs (AMD EPYC), summing to 49 s.", "BoltzTraP2, band interpolation and Boltzmann transport, 3 runs (4 atoms): from 8 s (8 bands, 135 irreducible k-points) to 10 s (9 bands, 792 irreducible k-points) on 4 vCPUs (AMD EPYC), summing to 26 s.", "Together these used 17 vCPU-minutes."]}}